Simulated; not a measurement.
{"formula": "ZnSnP2", "space_group": "I-42d", "property": "pair of antisites", "of": {"defect": "Sn and Zn on each other's sites", "charge": 0}, "method": {"name": "r²SCAN supercell, relaxed in a fixed cell", "program": "dft", "known_error": "It wasn't checked against measurement; in seven tests a larger cell changed it by up to 0.34 eV, and may change it by more where the two atoms aren't neighbours or leave their sites."}, "notes": ["Two nearby atoms of unlike elements, from among Sn and Zn, were exchanged in a supercell of 64 atoms that repeats every 11.3 Å, and all atoms were relaxed in the fixed cell.", "Only the neutral defect was calculated, though in a crystal with a gap a charged one may cost less.", "The values leave out spin–orbit coupling.", "The remaining notes are on the crystal's structure and ground state.", "The gap in r²SCAN is typically 20 to 30% too narrow, by our tests."], "values": {"energy_to_exchange_two_nearby_atoms_eV": 0.81}, "structure": {"cell": {"a": 5.651, "c": 11.324}, "sites": [["Zn", "4a", 0, 0, 0], ["Sn", "4b", 0, 0, 0.5], ["P", "8d", 0.2283, 0.25, 0.125]], "relaxed_in": "r²SCAN", "starting_structure": "a calculated one from the Materials Project"}, "ground_state": {"method": "r²SCAN", "program": "dft", "energy_above_hull_meV_per_atom": 0, "magnetic_order": "none"}, "notes_on_the_results": {"notes": ["The pair is Sn–Zn (4.00 Å), whose exchange takes 0.81 eV.", "The mean distance to the atoms that were nearest to each site goes from 2.52 to 2.38 Å with Zn on Sn's site and from 2.38 to 2.53 Å with Sn on Zn's site.", "The crystal's gap in r²SCAN is 1.25 eV, and the swap leaves no level deep in it, and no free electrons or holes.", "A learned potential (PET-OMat) gave DFT its first guess, and found no other low minimum by pushing the atoms around this pair, leaving aside any in which it goes back."]}, "run_times": {"this_property": ["The learned potential PET-OMat, relaxations of a supercell with an antisite pair (64 atoms, 1 defect position): 27 s on 16 vCPUs (AMD EPYC).", "r²SCAN relaxation in a fixed cell, 2 runs (64 atoms, 9 k-points): 4.2 min (3 steps) and 5.7 min (4 steps) on 16 vCPUs (AMD EPYC).", "r²SCAN single point, 3 runs (64 atoms): from 2.2 min (16 k-points) to 5.2 min (9 k-points, spin-polarised) on 16 vCPUs (AMD EPYC), summing to 12 min.", "r²SCAN single point, 2 runs (8 atoms): 8 s (72 k-points) and 11 s (128 k-points) on 4 vCPUs (Intel Xeon).", "Together these used 6.0 vCPU-hours.", "Its runs, timed or not, include those on the perfect crystal."]}}